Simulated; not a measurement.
{"formula": "Cd2NiTeO6", "space_group": "P2_1/c", "property": "altermagnetism and spin splitting", "method": {"name": "r²SCAN+U (U = 2.4 eV on Ni)", "program": "dft", "known_error": "Its classing of a given order agreed with a second analysis for all 137 antiferromagnets in our tests, so it is as sure as the calculated order and structure."}, "notes": ["The values leave out spin–orbit coupling.", "The remaining notes are on the crystal's structure and ground state.", "In our tests on oxides of divalent Mn or Ni, the gap in r²SCAN with a U was mostly too narrow, by up to 1.8 eV.", "r²SCAN+U can choose the wrong magnetic order, or give one to a crystal that really has none."], "values": {"is_altermagnet": false, "largest_spin_moment_within_a_sphere_μB": 1.72, "best_other_order_less_best_altermagnet_meV_per_magnetic_atom": -1.8}, "structure": {"cell": {"a": 5.38, "b": 5.49, "c": 9.4, "beta": 124.59}, "sites": [["Cd", "4e", 0.2339, 0.0465, 0.747], ["Ni", "2a", 0, 0, 0], ["Te", "2d", 0.5, 0, 0.5], ["O", "4e", 0.1581, 0.194, 0.448], ["O", "4e", 0.2521, 0.7123, 0.4392], ["O", "4e", 0.368, 0.0434, 0.2615]], "relaxed_in": "r²SCAN+U (U = 2.4 eV on Ni)", "starting_structure": "a calculated one from the Alexandria database"}, "ground_state": {"method": "r²SCAN+U", "program": "dft", "energy_above_hull_meV_per_atom": 9, "magnetic_order": "antiferromagnetic"}, "notes_on_the_results": {"notes": ["In the calculated order, spins are opposed in all of the Ni–Ni pairs at 5.38 Å and in half at 5.44 Å. The real crystal's pattern can be another.", "It isn't an altermagnet, since a translation takes one spin's atoms to the other's, which makes the two spins' bands the same at every k-point. Of the orders that were searched, the best altermagnet lies 1.8 meV per Ni higher. That compares the best order of each sort on the structure and k-points of the search's rougher runs, and so leaves out what each gains by relaxing. The two oppose about the same shares of the near pairs of spins, so a list of orders by those shares may show them as one."]}}